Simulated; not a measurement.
{"formula": "VFeZn2", "space_group": "I4/mmm", "property": "magnetocrystalline anisotropy and orbital moments", "method": {"name": "r²SCAN with spin–orbit coupling, in the projected form, by second variation, summed by tetrahedra", "program": "dft", "known_error": "On 20 ferromagnetic metals in our tests, given their measured structures and orders, it had the measured easy direction for 16 and the anisotropy constant within a factor of two for 10, but another order can reverse its sign. r²SCAN has no unique form for spins that can tilt. On 60 random magnets with small cells, in the DFT code but with smearing, older PAW data and coarser k-meshes, the spin–orbit part in its multicollinear form, which we trust less, differed from the projected form's by a median of 21%, and had the other sign for 6. In the projected form, second variation came within 10% of self-consistent runs for 56 of the 58 of those that had both."}, "notes": ["In the calculated order, spins are opposed in all of the Fe–V pairs at 2.49 Å and in none of the Fe–Fe pairs at 2.98 Å. The real crystal's pattern can be another.", "The anisotropy field is 2K/M, the magnetic hardness is √(K/μ₀M²), and the bound on the energy product is for a coercivity as large as that field.", "The anisotropy is for 0 K, and includes the dipolar energy. We haven't tested the orbital moments against measurements.", "The remaining notes are on the crystal's structure and ground state.", "r²SCAN puts the magnetic metals Cr, Fe and Co too low in energy beside many of their compounds, so one that has been made can seem unstable, most of all where that element is among its competing phases.", "r²SCAN can give a metal moments that are too large, or that the real one lacks, and can choose the wrong order."], "caution": "The crystal's structure or ground state is in some doubt; see the notes after the results.", "structure": {"cell": {"a": 4.209, "c": 11.899}, "sites": [["V", "4e", 0, 0, 0.138], ["Fe", "4d", 0, 0.5, 0.25], ["Zn", "4c", 0, 0.5, 0], ["Zn", "4e", 0, 0, 0.3704]], "relaxed_in": "r²SCAN", "starting_structure": "a calculated one from the Alexandria database"}, "values": {"anisotropy_constant_MJ_per_m3": 0.21, "anisotropy_energy_meV_per_magnetic_atom": 0.035, "easy_axis": "c", "direction_is_clear_of_the_k_point_error": true, "anisotropy_field_T": 2.6, "magnetic_hardness_parameter": 2.5, "bound_on_the_energy_product_kJ_per_m3": 9, "spin_magnetisation_T": 0.21, "orbital_moments_μB": {"spins along c": {"V": -0.03, "Fe": 0.047}, "spins along a": {"V": -0.027, "Fe": 0.043}}}, "ground_state": {"method": "r²SCAN", "program": "dft", "energy_above_hull_meV_per_atom": 47, "magnetic_order": "ferrimagnetic"}, "notes_on_the_results": {"notes": ["Spin–orbit coupling is added to the collinear state by second variation. In r²SCAN the spin moments within atomic spheres are V −1.39, Fe 2.59 μB. The magnetic atoms are taken to be those of V and Fe.", "The easy axis is c. Spins at right angles to it, along a, cost 0.0350 meV per magnetic atom more, so K = 0.213 MJ/m³, to within about 0.014 from the k-points and how they are summed.", "In meV per magnetic atom, the energy along a less that along c is made of +0.044 from spin–orbit coupling in second variation with smearing, +0.004 from removing the smearing and −0.013 from the dipolar fields between the atoms (without a sample's shape). Half the change in each element's spin–orbit energy is V +0.018, Fe +0.027, Zn −0.002. That splits what two elements cause together equally between them, and would add up to the first part if second order were exact.", "Orbital moments are means over a site's atoms, projected on orthogonalised (Löwdin) atomic orbitals, in second variation, and positive where parallel to the atom's spin.", "The dipolar part is summed over the spin density of the run without spin–orbit coupling. It leaves out each atom's field on itself, taking an atom to be all the points that lie nearest to it. With touching spheres as the atoms, it would be −0.012 meV per magnetic atom, in place of −0.013.", "In its projected form, r²SCAN sees the spin density only along the direction that is being tested, so a tilt of the spins away from that direction has no exchange field.", "The finest k-mesh has 4,096 points. The directions' energies are summed on it by tetrahedra, which have no smearing but converge more slowly with the k-mesh. The density, the spin and orbital moments and the elements' shares have a Gaussian smearing of 0.1 eV. The PAW data and the cutoff, of 561 eV, are the defaults of the DFT code.", "The remaining notes are on the crystal's structure and ground state.", "The crystal's relaxation moved far from the starting structure."]}, "run_times": {"this_property": ["r²SCAN single point (8 atoms, 512 k-points, spin-polarised): 31 s on 4 vCPUs (Intel Xeon).", "NumPy and SciPy, dipolar sum over the spin density: 6 s on 4 vCPUs (Intel Xeon).", "r²SCAN single point with force-theorem magnetic anisotropy, continued from the converged state, 2 runs (8 atoms, 512 k-points, spin-polarised): 2.0 min and 5.3 min (4,096-point k-mesh for the non-self-consistent bands) on 4 vCPUs (Intel Xeon).", "Together these used 32 vCPU-minutes."]}}